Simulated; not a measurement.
{"formula": "Fe2Si", "space_group": "P-62m", "property": "surface energy and work function", "of": {"face": "(1 0 -1 0)", "termination": "Fe, with Si at 0.32 Å, Fe at 0.68 Å and Fe2Si at 2.15 Å beneath it as cut"}, "method": {"name": "r²SCAN on a slab", "program": "dft", "known_error": "In our r²SCAN tests on four faces of Fe and Ni, work functions were 0.25 to 1.0 eV too low, and Fe's mean surface energy matched measurement; other magnets' are untested."}, "notes": ["The slab was started in the crystal's magnetic order, and no other was tried at the face.", "The surface stress is rough: in our test on one face of a metal, it went from 0.8 to 1.9 N/m with the mesh and the thickness.", "The moments are sizes, for each element's outermost atoms, however deep those lie. Each is within a sphere whose radius is about 0.4 of its atom's shortest bond, so a change in that bond at the face changes the value by that alone.", "The cut breaks 31.7 Fe–Si (2.35 to 2.46 Å) and 21.1 Fe–Fe (2.62 Å) bonds per nm², for the two new faces together.", "The slab is bare and stoichiometric. A learned potential (PET-OMat) chose its cut and starting positions, from which r²SCAN relaxed it. A reconstruction may have been missed, and no other thickness was tried.", "The remaining notes are on the crystal's structure and ground state.", "r²SCAN puts the magnetic metals Cr, Fe and Co too low in energy beside many of their compounds, so one that has been made can seem unstable, most of all where that element is among its competing phases.", "r²SCAN can give a metal moments that are too large, or that the real one lacks, and can choose the wrong order."], "structure": {"cell": {"a": 6.334, "c": 2.987}, "sites": [["Fe", "3f", 0.3918, 0, 0], ["Fe", "3g", 0.732, 0, 0.5], ["Si", "1a", 0, 0, 0], ["Si", "2d", "1/3", "2/3", 0.5]], "relaxed_in": "r²SCAN", "starting_structure": "a calculated one from the Open Quantum Materials Database", "slab": {"atoms": 18, "thickness_A": 11.0, "surface_cell": {"a": 2.99, "b": 6.33, "gamma": 90.0}}}, "values": {"surface_energy_J_per_m2": 2.25, "work_function_eV": 4.66, "tensile_surface_stress_averaged_over_directions_N_per_m": 2.9, "outer_atoms_move_out_from_slab_middle_A": {"Fe": -0.16}, "moment_within_spheres_of_topmost_atoms_μB": {"Fe": 2.74}, "their_moment_within_spheres_in_the_crystal_μB": {"Fe": 2.55}}, "ground_state": {"method": "r²SCAN", "program": "dft", "energy_above_hull_meV_per_atom": 14, "magnetic_order": "ferromagnetic"}, "run_times": {"this_property": ["The learned potential PET-OMat, first guess at the structure, which DFT may not use (9 atoms): 15 s on 4 vCPUs (AMD EPYC).", "The learned potential PET-OMat, screening and relaxations of candidate slabs, 3 runs (at most 96 atoms): from 49 s (1 face) to 3.3 min (10 faces) on 16 vCPUs, summing to 6.6 min.", "r²SCAN relaxation in a fixed cell, 4 runs (spin-polarised, cell with vacuum): from 56 s (18 atoms, 78 k-points, 5 steps) to 6.6 min (45 atoms, 36 k-points, 5 steps) on 16 vCPUs (Intel Xeon), summing to 14 min.", "r²SCAN single point, 7 runs (spin-polarised): from 66 s (9 atoms, 2,052 k-points) to 3.5 min (45 atoms, 64 k-points, cell with vacuum) on 16 vCPUs (Intel Xeon), summing to 15 min.", "Together these used 9.3 vCPU-hours.", "These runs were for 4 cuts of its faces together."]}}